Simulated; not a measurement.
{"formula": "CdAs2O6", "space_group": "P-31m", "property": "large polarons", "method": {"name": "r²SCAN, by Fröhlich's model and Feynman's solution of it, from the band masses, the Born charges and the vibrations at Γ", "program": "dft", "known_error": "In our tests on six simple semiconductors and halides, the electrons' coupling lay within 20% of the value that follows from measurements in five (listed by Devreese, arXiv:cond-mat/0004497) and was half of it in CuCl (whose measured phonon we took from memory), and holes, edges of d or f bands and compounds of Pb, Bi or Po weren't tested."}, "notes": ["Spin–orbit coupling is left out. Where an edge is made of the levels of As, other than s levels, it can change that carrier's mass severalfold, and the other values change with the mass.", "Masses are in electron masses, at the polar phonons' energy from each band edge, and α is the Fröhlich coupling. The model leaves out short-range forces, which can trap a carrier whatever its α.", "Here k is in the reciprocal vectors of the cell that is given.", "The remaining notes are on the crystal's structure and ground state.", "The gap in r²SCAN is typically 20 to 30% too narrow, by our tests."], "values": {"electron_frohlich_coupling": 1.38, "electron_polaron_binding_meV": 91, "electron_polaron_mass_m_e": 0.38, "hole_frohlich_coupling": 3.85, "hole_polaron_binding_meV": 266, "hole_polaron_mass_m_e": null, "mean_longitudinal_polar_phonon_meV": 65}, "structure": {"cell": {"a": 4.845, "c": 4.903}, "sites": [["Cd", "1a", 0, 0, 0], ["As", "2d", "1/3", "2/3", 0.5], ["O", "6k", 0.3757, 0, 0.2915]], "relaxed_in": "r²SCAN", "starting_structure": "a measured one from the Crystallography Open Database"}, "ground_state": {"method": "r²SCAN", "program": "dft", "energy_above_hull_meV_per_atom": 0, "magnetic_order": "none"}, "notes_on_the_results": {"notes": ["ε∞ is 3.77 and ε₀ is 10.5, and 1/ε∞ − 1/ε₀, as a mean over directions, is 0.170. The longitudinal polar modes that screen most lie between 21 and 95 meV. One mean stands for them only roughly.", "Electrons, at Γ: the conductivity mass is 0.29, and α uses ⟨√m⟩² = 0.29. Summed over the polar modes, α is 1.38, and with a mean phonon of 65 meV the length √(ħ/2mω) is 14.3 Å. The polaron is bound by 91.1 meV, and its mass is 0.38.", "Holes, at a point near k = (0.44, 0.11, 0.02): the conductivity mass is 2.2, and α uses ⟨√m⟩² = 2.3. Summed over the polar modes, α is 3.85, and with a mean phonon of 65 meV the length √(ħ/2mω) is 5.1 Å. The polaron is bound by 266 meV, and its mass is 7.8. With the band's anisotropy, the coupling adds to the polaron's mass, to first order, as α = 5.24 would in a round band. By direction and band, the masses run from about 0.79 to 18 or more, so one mass stands for them only roughly. So heavy a carrier, with so short a length, may really be a small polaron, which this model doesn't describe. The band is no ellipsoid, and by a rough estimate its warping could change the polaron's mass by over a fifth. So the polaron's mass counts as no value. Another valley at a point near k = (0.15, 0.14, 0.04), 0.14 eV further from the gap, is left out.", "Each band within 0.12 eV of an edge is calculated out to 0.4 Å⁻¹ from it, and interpolated smoothly between the calculated directions. The conductivity mass is from the carriers' mean squared speed in those bands, by Boltzmann's weights. Their kT is set to two fifths of the phonons' energy, so that a parabolic band's current would be carried at that energy.", "For the coupling and the range of masses, a band is taken as a parabola in each direction, which understates α and the polaron's mass where it flattens further out. Where it doesn't reach the phonons' energy, the parabola is fitted where it comes nearest to that, and is rough. In the coupling, a split-off band counts by its Boltzmann factor at 300 K, or is left out if it's over 0.04 eV away and flat in some direction. A polaron's mass is the conductivity mass times the factor that Feynman's whole solution gives for the ellipsoid that best fits its band."]}, "run_times": {"this_property": ["r²SCAN DFPT Γ-point phonons, permittivity and Born charges with their ground state (9 atoms, 5×5×5 k-mesh, further k-points of its own for the field's response): 20 s on 16 vCPUs (AMD EPYC).", "r²SCAN single point with band energies, 6 runs (9 atoms, 5×5×5 k-mesh): from 6 s (bands at 1 k-point) to 14 s (bands at 197 k-points) on 4 vCPUs (AMD EPYC), summing to 48 s.", "Together these used 8.5 vCPU-minutes."]}}